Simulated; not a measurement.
{"material": "amorphous SiO₂/largely crystalline HfO₂ with an oxide layer of 75% Ge and 25% Dy", "family": "dipole layers between amorphous silica and largely crystalline hafnia", "design": {"dopant": "Dy", "codopant": "Ge", "share": 75}, "added_cations_1e14_per_cm2": {"Dy": 1.81, "Ge": 5.44}, "method": "Learned potentials made this structure. NEP89 quenched the two films, and PET-MAD relaxed them, and then, with every mass set to 25 u, melted the middle of the stack at 5000 K, held it at 3200 K for 4.5 ps, cooled it to 1400 K in 9 ps and then to 100 K, and relaxed it. r²SCAN in our DFT code at 500 eV (PAW, Γ point, dipole correction) then relaxed it for up to 12 steps, towards 0.12 eV/Å. Atoms tagged 0 stayed where the potentials put them, and those tagged 2 moved as one body. The undoped stacks' and crystalline oxides' values were calculated beforehand in our DFT code, with the same PAW files. A threshold shift is the vacuum step of a blank, which is the same stack with a layer of HfO₂, less this stack's. The learned potential is poor for open 4f shells, so it melted Y in place of Dy, and only the DFT relaxation tells the two apart. There Dy is trivalent, with its 4f electrons held in the core, so their levels are left out of the gap.", "check_against_measurements": "This method missed its check: for six elements, differences between mean shifts were 0.32 V off, where 0.25 was allowed and predicting no change gives 0.44. That supports a large change's direction, and not its size. The other quantities are unchecked. Measured with Dy alone, in other stacks: about −0.25 V from a 1 nm cap, of which an unknown share reached the interface (Van Elshocht et al., Journal of Vacuum Science and Technology B 27, 209, 2009). No measured shift was compared for Ge.", "limits": "There is no silicon channel, gate metal or fixed charge, and the layer was put at the interface by hand. The potentials have no explicit long-range electrostatics. PET-MAD's energies favour large dipoles more than r²SCAN's do, so it probably exaggerates differences between layers. The slab's free faces can set its gap. The melt's height is fixed by an assumed volume for each oxide, which the added thickness mostly repeats.", "note": "This is one small glass. Its step scatters from glass to glass by 0.6 to 1.2 V, depending on the layer, so only the mean of many is a prediction. A state's shares are as our DFT code divides it among the atoms, and another division would give other shares.", "caution": "Some of these results are doubtful; see the notes after them.", "zero_of_the_shifts": "The blank only adds HfO₂ to HfO₂, which should shift nothing, yet its vacuum step lies 0.26 ± 0.05 V from that of the stack with no layer, for an unknown cause. So the zero of these shifts is unsure by about that much, and those from the blank were mostly more negative than the measured ones. This layer's mean shift is negative from the blank and positive from the stack with no layer, so the calculation doesn't show which way it moves a threshold.", "threshold_shift_of_all_cells_V": {"mean": -0.14, "standard_error": 0.072, "cells": 127, "mean_from_the_stack_with_no_layer": 0.128}, "r2SCAN": {"vacuum_step_hafnia_less_silica_eV": -1.697, "slab_gap_eV": 4.054, "highest_filled_state_shares": {"Si": 0.03, "O": 0.95, "Hf": 0.01, "Ge": 0.0, "Dy": 0.01}, "lowest_empty_state_shares": {"Si": 0.02, "O": 0.62, "Hf": 0.15, "Ge": 0.18, "Dy": 0.03}, "threshold_shift_V": 0.224, "largest_force_left_eV_per_angstrom": 0.295, "dopants": {"Dy": {"effective_coordination_number": 4.6, "oxygen_bond_angstrom": 2.197, "share_of_its_oxygens_on_Si": 0.22, "share_of_its_oxygens_on_Hf": 0.56}, "Ge": {"effective_coordination_number": 4.07, "oxygen_bond_angstrom": 1.774, "share_of_its_oxygens_on_Si": 0.1, "share_of_its_oxygens_on_Hf": 0.65}}, "Si_O_Si_bridges": 46, "oxygens_on_one_Si": 4, "O_O_bonds": 0}, "structure_from_the_learned_potentials": {"cell_angstrom": [10.5, 10.5, 29.0], "elements": "Si Si O O O O O Si O O Si O O O Si O O O Si O O Si Si O O O O Si O O O O Si O Si O Si O Si O O O O O Si O Si Si Si O O Si Si O O O O O O Si O O O O O Si O Si Si O Si O O O O Hf O Hf Hf Hf O O O O O O Hf Hf Hf O O O Hf Hf Hf O O O O O Hf O O O O Hf Hf O O Hf O Hf O O O Hf Hf O O O Hf Hf O O Hf O Hf Hf O Hf O Hf O O O O O O O O O O O O O O Ge O O Ge O Dy O Dy O O O Ge Ge O Ge O Ge O O O O", "tags": "00011101010000001100100100011011000111101101111110000000010110110001011022212212211211211212211211212222111122221212121212111122212211111111222211111111111111111111111", "positions_angstrom": [[7.484, 8.54, 6.07], [7.099, 0.85, 6.059], [1.597, 6.34, 5.728], [8.509, 8.271, 15.952], [3.629, 2.659, 12.46], [8.446, 8.976, 11.22], [4.735, 9.194, 8.737], [2.055, 8.782, 11.468], [6.748, 2.186, 5.192], [9.774, 0.899, 11.049], [2.865, 2.581, 6.195], [6.34, 3.605, 7.303], [8.898, 7.745, 6.117], [1.711, 3.65, 5.758], [1.023, 4.974, 6.37], [5.766, 0.5, 6.958], [2.789, 5.193, 12.073], [5.345, 4.589, 11.895], [5.43, 6.338, 5.834], [4.28, 2.982, 5.555], [6.508, 2.437, 10.909], [6.027, 9.98, 8.209], [9.657, 0.68, 7.889], [10.485, 3.242, 11.195], [5.428, 6.012, 7.449], [2.886, 7.628, 7.685], [1.308, 4.886, 7.972], [3.81, 4.012, 11.667], [1.434, 6.322, 10.2], [9.919, 5.189, 6.178], [6.583, 0.206, 9.573], [8.072, 4.406, 11.743], [6.574, 5.019, 8.086], [10.076, 2.051, 8.683], [5.82, 3.424, 5.762], [1.75, 1.732, 10.015], [5.68, 1.08, 10.631], [0.025, 5.522, 12.268], [1.492, 6.052, 11.804], [6.456, 7.503, 5.404], [4.294, 1.292, 9.82], [9.687, 5.136, 9.764], [7.07, 8.876, 7.618], [1.788, 7.517, 12.46], [6.623, 4.045, 11.077], [6.556, 4.788, 9.648], [9.612, 4.588, 11.289], [4.798, 9.576, 12.886], [9.655, 9.853, 10.594], [3.097, 2.569, 7.795], [2.08, 8.963, 5.599], [1.762, 10.338, 6.429], [2.645, 7.499, 6.08], [8.332, 1.097, 7.079], [2.472, 10.2, 7.873], [7.482, 9.965, 5.258], [10.321, 6.966, 8.128], [2.806, 8.572, 10.104], [4.007, 6.961, 5.391], [0.48, 5.804, 9.034], [3.159, 9.557, 12.445], [2.395, 1.121, 5.674], [9.526, 9.952, 8.97], [3.534, 3.765, 10.064], [0.201, 0.15, 6.759], [9.241, 6.435, 7.007], [7.943, 5.784, 7.698], [0.164, 1.989, 10.224], [3.154, 8.936, 8.607], [0.603, 9.31, 11.081], [3.136, 2.345, 9.398], [5.884, 4.93, 5.106], [5.614, 4.24, 21.877], [5.616, 7.74, 21.871], [8.142, 0.747, 22.072], [2.791, 6.055, 18.65], [8.139, 7.745, 22.068], [4.358, 0.74, 23.455], [5.91, 0.808, 19.633], [9.607, 4.243, 23.466], [2.888, 7.737, 22.062], [10.47, 9.165, 14.025], [8.298, 7.122, 13.363], [0.367, 0.753, 21.873], [6.173, 6.864, 15.287], [9.397, 9.815, 19.247], [4.359, 4.238, 23.46], [0.791, 1.451, 16.131], [4.855, 7.972, 16.093], [5.647, 2.492, 23.834], [1.627, 5.711, 20.176], [0.363, 4.24, 21.884], [9.608, 7.743, 23.455], [9.895, 7.679, 19.879], [10.318, 4.229, 19.879], [3.208, 2.486, 23.889], [6.028, 8.492, 17.674], [2.598, 2.346, 16.65], [0.399, 9.495, 23.818], [4.605, 9.504, 14.533], [1.776, 9.491, 22.35], [0.365, 7.739, 21.873], [2.892, 0.743, 22.064], [3.209, 9.488, 23.876], [0.759, 7.588, 18.438], [10.417, 0.963, 19.848], [5.573, 4.425, 19.694], [3.284, 8.045, 17.987], [8.458, 5.998, 23.888], [9.611, 0.744, 23.458], [5.618, 0.75, 21.875], [1.772, 2.49, 22.363], [1.738, 5.358, 16.914], [5.647, 9.491, 23.822], [3.63, 4.055, 18.929], [7.024, 5.993, 22.36], [2.728, 2.285, 18.607], [8.139, 4.244, 22.08], [4.073, 0.946, 19.01], [3.209, 5.993, 23.886], [6.168, 7.619, 19.609], [7.026, 9.495, 22.358], [10.04, 4.584, 17.972], [6.628, 9.492, 20.262], [8.05, 9.473, 17.746], [6.447, 2.603, 20.214], [4.356, 7.738, 23.45], [1.771, 5.988, 22.362], [8.46, 9.494, 23.886], [6.154, 4.872, 16.114], [0.398, 5.995, 23.834], [7.023, 2.494, 22.365], [1.542, 9.758, 19.879], [6.429, 4.418, 17.974], [4.3, 5.881, 16.721], [9.292, 2.53, 20.031], [6.866, 5.893, 20.31], [0.065, 3.228, 15.608], [3.018, 7.389, 15.159], [1.611, 9.853, 16.742], [8.46, 2.493, 23.894], [5.647, 5.992, 23.827], [0.399, 2.49, 23.837], [2.888, 4.239, 22.077], [0.792, 1.463, 18.159], [7.006, 0.569, 18.032], [7.568, 8.561, 12.68], [9.429, 5.901, 20.354], [8.123, 5.122, 15.647], [10.493, 4.801, 16.329], [2.743, 4.446, 14.515], [2.006, 9.259, 14.556], [5.828, 8.371, 12.443], [3.599, 2.489, 14.575], [5.444, 3.35, 15.26], [9.33, 0.219, 16.26], [1.48, 2.578, 20.245], [8.606, 6.671, 15.039], [2.886, 5.696, 15.597], [5.402, 0.357, 12.082], [9.108, 9.65, 14.896], [1.862, 0.922, 14.563], [1.83, 9.023, 18.265], [8.128, 7.718, 18.86], [7.735, 9.905, 13.827], [4.565, 6.352, 19.526], [10.341, 6.262, 15.335]]}, "structure_after_r2SCAN": {"cell_angstrom": [10.5, 10.5, 29.0], "elements": "Si Si O O O O O Si O O Si O O O Si O O O Si O O Si Si O O O O Si O O O O Si O Si O Si O Si O O O O O Si O Si Si Si O O Si Si O O O O O O Si O O O O O Si O Si Si O Si O O O O Hf O Hf Hf Hf O O O O O O Hf Hf Hf O O O Hf Hf Hf O O O O O Hf O O O O Hf Hf O O Hf O Hf O O O Hf Hf O O O Hf Hf O O Hf O Hf Hf O Hf O Hf O O O O O O O O O O O O O O Ge O O Ge O Dy O Dy O O O Ge Ge O Ge O Ge O O O O", "tags": "00011101010000001100100100011011000111101101111110000000010110110001011022212212211211211212211211212222111122221212121212111122212211111111222211111111111111111111111", "positions_angstrom": [[7.484, 8.54, 6.07], [7.099, 0.85, 6.059], [1.597, 6.34, 5.728], [8.128, 8.95, 16.081], [3.604, 2.792, 12.683], [8.332, 9.139, 11.231], [4.735, 9.194, 8.737], [2.008, 8.845, 11.521], [6.748, 2.186, 5.192], [9.793, 0.952, 11.065], [2.865, 2.581, 6.195], [6.34, 3.605, 7.303], [8.898, 7.745, 6.117], [1.711, 3.65, 5.758], [1.023, 4.974, 6.37], [5.766, 0.5, 6.958], [2.813, 5.199, 12.055], [5.378, 4.582, 11.917], [5.43, 6.338, 5.834], [4.28, 2.982, 5.555], [6.538, 2.492, 10.801], [6.027, 9.98, 8.209], [9.657, 0.68, 7.889], [10.524, 3.285, 11.181], [5.428, 6.012, 7.449], [2.886, 7.628, 7.685], [1.308, 4.886, 7.972], [3.841, 4.014, 11.708], [1.459, 6.339, 10.195], [9.919, 5.189, 6.178], [6.606, 0.222, 9.548], [8.099, 4.422, 11.737], [6.574, 5.019, 8.086], [10.076, 2.051, 8.683], [5.82, 3.424, 5.762], [1.761, 1.736, 10.019], [5.697, 1.144, 10.543], [0.053, 5.566, 12.268], [1.53, 6.087, 11.808], [6.456, 7.503, 5.404], [4.309, 1.285, 9.735], [9.699, 5.161, 9.768], [7.07, 8.876, 7.618], [1.865, 7.535, 12.456], [6.649, 4.086, 11.06], [6.535, 4.866, 9.657], [9.642, 4.626, 11.294], [4.664, 9.851, 12.882], [9.621, 9.909, 10.625], [3.097, 2.569, 7.795], [2.08, 8.963, 5.599], [1.762, 10.338, 6.429], [2.645, 7.499, 6.08], [8.332, 1.097, 7.079], [2.472, 10.2, 7.873], [7.482, 9.965, 5.258], [10.321, 6.966, 8.128], [2.739, 8.713, 10.125], [4.007, 6.961, 5.391], [0.496, 5.817, 9.036], [3.013, 9.751, 12.506], [2.395, 1.121, 5.674], [9.539, 9.971, 8.994], [3.574, 3.709, 10.121], [0.201, 0.15, 6.759], [9.241, 6.435, 7.007], [7.943, 5.784, 7.698], [0.178, 2.019, 10.216], [3.154, 8.936, 8.607], [0.502, 9.282, 11.208], [3.138, 2.338, 9.386], [5.884, 4.93, 5.106], [4.991, 5.015, 22.056], [4.993, 8.516, 22.049], [7.518, 1.522, 22.25], [2.168, 6.831, 18.896], [7.515, 8.52, 22.247], [3.734, 1.515, 23.633], [5.37, 1.575, 19.781], [8.984, 5.018, 23.645], [2.264, 8.512, 22.24], [10.298, 9.717, 14.228], [8.176, 7.519, 13.509], [-0.256, 1.528, 22.052], [6.27, 7.279, 15.381], [8.846, 10.6, 19.343], [3.736, 5.013, 23.639], [0.391, 2.088, 16.277], [4.796, 8.456, 15.98], [5.024, 3.267, 24.013], [1.012, 6.519, 20.413], [-0.26, 5.016, 22.062], [8.984, 8.518, 23.634], [9.286, 8.433, 20.057], [9.747, 4.949, 20.056], [2.585, 3.261, 24.068], [5.541, 9.162, 17.659], [2.16, 3.058, 16.822], [-0.224, 10.27, 23.996], [4.554, 9.931, 14.521], [1.152, 10.266, 22.529], [-0.258, 8.514, 22.052], [2.268, 1.518, 22.243], [2.585, 10.263, 24.054], [0.121, 8.375, 18.607], [9.885, 1.714, 19.996], [5.012, 5.179, 19.886], [2.717, 8.786, 18.487], [7.834, 6.773, 24.067], [8.988, 1.519, 23.637], [4.995, 1.526, 22.054], [1.148, 3.266, 22.542], [1.46, 6.151, 17.119], [5.024, 10.266, 24.001], [3.084, 4.809, 19.142], [6.4, 6.768, 22.538], [2.187, 3.057, 18.775], [7.516, 5.019, 22.259], [3.537, 1.73, 19.183], [2.586, 6.768, 24.065], [5.562, 8.393, 19.71], [6.403, 10.27, 22.537], [9.846, 5.164, 18.13], [5.963, 10.245, 20.434], [7.573, 10.235, 17.814], [5.889, 3.347, 20.425], [3.733, 8.513, 23.628], [1.148, 6.763, 22.541], [7.837, 10.269, 24.065], [5.911, 5.307, 16.337], [-0.226, 6.77, 24.013], [6.4, 3.269, 22.544], [0.935, 10.532, 20.103], [5.979, 4.963, 18.216], [4.205, 6.525, 16.624], [8.718, 3.258, 20.149], [6.273, 6.698, 20.477], [-0.323, 3.849, 15.703], [2.788, 8.133, 15.414], [1.2, 10.543, 16.912], [7.836, 3.268, 24.072], [5.024, 6.767, 24.005], [-0.224, 3.265, 24.016], [2.264, 5.014, 22.256], [0.293, 2.161, 18.298], [6.472, 1.272, 18.168], [7.44, 8.879, 12.707], [8.816, 6.635, 20.39], [7.972, 5.586, 16.013], [9.828, 5.384, 16.417], [2.402, 5.248, 14.607], [1.801, 9.99, 14.718], [5.689, 8.602, 12.542], [3.162, 3.25, 14.754], [5.101, 3.856, 15.476], [8.931, 0.895, 16.26], [0.897, 3.343, 20.411], [8.165, 7.259, 15.257], [2.554, 6.414, 15.802], [5.334, 0.523, 12.003], [8.852, 10.203, 14.966], [1.558, 1.607, 14.737], [1.272, 9.766, 18.496], [7.529, 8.533, 19.01], [7.598, 10.322, 13.735], [4.055, 7.042, 19.595], [9.93, 6.949, 15.587]]}, "notes_on_the_results": {"known_limit": "Where our DFT code holds a lanthanide's 4f shell in the core, it uses pslibrary's PAW files with an added f projector. That projector was set by agreement with VASP, so a repeat in VASP isn't wholly independent. "}, "run_times": ["melt and quench of 2 cells with the learned potential PET-MAD, 64 runs (167 atoms): 2,056 to 4,812 s each on 4 vCPUs (AMD EPYC, Intel Xeon).", "r²SCAN relaxation in our DFT code, 127 runs (167 atoms): 103 to 2,742 s each on 16 vCPUs (AMD EPYC, Intel Xeon).", "HSE06 single point in our DFT code, 4 runs (167 atoms): 572 to 2,752 s each on 16 vCPUs (AMD EPYC, Intel Xeon)."]}